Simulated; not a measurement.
{"formula": "AgCd2GaS4", "space_group": "I-42m", "property": "electronic permittivity and Born charges", "method": {"name": "HSE06 perturbation theory, with the ions held, on the structure from r²SCAN", "program": "dft", "known_error": "In our tests of HSE06 on 19 crystals without moments, the electronic permittivity was typically 2% from the measured one, and at worst 35% too low."}, "notes": ["The indices and the reflectance, at normal incidence, hold well below the gap and above the vibrations, and the polarisability is by Clausius and Mossotti's relation. A single permittivity is a mean over directions, and the single index and the reflectance follow from the mean electronic permittivity. The principal indices are listed lowest first, and the birefringence is their spread.", "Tensors have x along a and y in the plane of a and b, and a Born tensor is that of the atom at its site's listed position, with a row for each direction of the field.", "The structure's stability wasn't tested in HSE06.", "The remaining notes are on the crystal's structure and ground state.", "r²SCAN puts Cu's and Ag's filled d levels too high, so such a compound's gap is typically 0.6 to 1.1 eV too narrow, and can close."], "caution": "Some of these results are doubtful; see the notes after them.", "values": {"electronic_permittivity": 5.39, "refractive_index": 2.32, "principal_refractive_indices": [2.301, 2.332, 2.332], "birefringence": 0.031, "reflectance_below_the_gap": 0.158, "electronic_polarisability_Å3_per_formula_unit": 26.6, "electronic_permittivity_tensor": [[5.44, 0, 0], [0, 5.44, 0], [0, 0, 5.3]], "born_charges_e": [{"site": "Ag", "mean": 1.1, "tensor": [[1.23, 0, 0], [0, 1.23, 0], [0, 0, 0.86]]}, {"site": "Cd", "mean": 2.24, "tensor": [[2.22, 0.09, 0], [-0.09, 2.22, 0], [0, 0, 2.29]]}, {"site": "Ga", "mean": 2.7, "tensor": [[2.68, 0, 0], [0, 2.68, 0], [0, 0, 2.74]]}, {"site": "S", "mean": -2.07, "tensor": [[-2.09, -0.03, 0.41], [-0.03, -2.09, 0.41], [0.35, 0.35, -2.04]]}]}, "structure": {"cell": {"a": 5.829, "c": 11.036}, "sites": [["Ag", "2a", 0, 0, 0], ["Cd", "4d", 0, 0.5, 0.25], ["Ga", "2b", 0, 0, 0.5], ["S", "8i", 0.2292, 0.2292, 0.3834]], "relaxed_in": "r²SCAN", "starting_structure": "a calculated one from the Alexandria database"}, "ground_state": {"method": "r²SCAN", "program": "dft", "energy_above_hull_meV_per_atom": 1, "magnetic_order": "none"}, "notes_on_the_results": {"notes": ["Where the gap without exact exchange is narrow or closed, as it is here, HSE06's electronic permittivity can be far off."]}, "run_times": {"this_property": ["HSE06 single point (8 atoms, 75 k-points): 21 s on 16 vCPUs (AMD EPYC).", "HSE06 DFPT permittivity and Born charges with their ground state (8 atoms, 75 k-points, 144-point k-mesh for the field's response in a reduced basis, 1,600-point k-mesh for the sum of the electric susceptibility, 2×2×2 k-mesh for the exact exchange in that response): 39 min on 32 vCPUs (Intel Xeon).", "Together these used 21 vCPU-hours."]}}